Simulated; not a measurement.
{"formula": "V2O3(SeO4)2", "space_group": "C2/c", "property": "point defect", "of": {"defect": "interstitial Li"}, "method": {"name": "HSE06 supercell at one k-point, with the atoms held where r²SCAN left them after a search in PBEsol, and corrected for its size", "program": "VASP 6.6.1, with our DFT code for the band gap and the permittivities, and pydefect 0.10.1 for the correction"}, "notes": ["Charges from +1 to −1 were calculated, in a supercell of 90 atoms whose images lie 9.8 Å apart. There, at one mean-value k-point, away from Γ, VASP relaxed six defect structures with PBEsol, and then, with r²SCAN, the best at each charge that the defect held. A relaxation stops, often at its first step in the second functional, once it is predicted to gain under 4 meV more in the first or 8 meV in the second, and that gain is counted. One that runs out of steps may have up to 50 meV left. The size correction (after Kumagai and Oba) uses a static permittivity of 7.6 to 17.9 by axis.", "Only its likeliest places were calculated, so a lower one may have been missed. Only the nearest neighbours are listed, so longer bonds may be left out.", "In such a compound of V, HSE06's gap may be too wide as well as too narrow, and the levels' depths err with it.", "The remaining notes are on the crystal's structure and ground state.", "In our tests on thirteen oxides of pentavalent V, the gap in r²SCAN was from 13% narrower than the measured one to 30% wider, and more often wider."], "caution": "Some of these results are doubtful; see the notes after them.", "values": {"host_band_gap_eV": 3.74, "stable_charges": [1, 0], "transition_levels": [{"charges": "+1/0", "above_valence_band_eV": 2.58, "below_conduction_band_eV": 1.15}]}, "structure": {"cell": {"a": 15.398, "b": 5.567, "c": 9.815, "beta": 111.54}, "sites": [["V", "8f", 0.1214, 0.0863, 0.2933], ["Se", "8f", 0.1467, 0.3647, 0.5995], ["O", "4e", 0, 0.1123, 0.25], ["O", "8f", 0.0909, 0.4059, 0.1254], ["O", "8f", 0.0956, 0.1095, 0.6181], ["O", "8f", 0.1474, 0.3634, 0.4306], ["O", "8f", 0.1514, 0.1157, 0.9113], ["O", "8f", 0.2445, 0.151, 0.2805]], "relaxed_in": "r²SCAN", "starting_structure": "a calculated one from the Materials Project"}, "ground_state": {"method": "r²SCAN", "program": "our DFT code", "energy_above_hull_meV_per_atom": 28, "magnetic_order": "none"}, "notes_on_the_results": {"notes": ["VASP then ran HSE06 on two of the defect's structures and on the perfect cell, with the atoms held. Those are the states that were stable in r²SCAN or might become so, and the hybrid hasn't tested any other charge. The valence-band top is the perfect cell's highest level, moved by r²SCAN's step from its k-point to the true top, and the gap of 3.7 eV is HSE06's by our DFT code.", "As the Fermi level rises through the gap, the defect's charge goes from +1 to 0. (+1/0) lies 2.58 eV above the valence-band top and 1.15 eV below the conduction-band bottom. No negative state was found to be stable in the gap.", "Counting from the valence-band top, the study from r²SCAN's energies, in the same gap, has (+1/0) at 2.90 eV.", "At a charge of +1, it has 5 O at 2.01 to 2.25 Å. At a charge of 0, with one unpaired electron and 76% of the atoms' spin on one V, it has 5 O at 1.99 to 2.27 Å.", "At a charge of 0, HSE06 leaves a force of 2.1 eV/Å, net of any in the perfect cell, on an atom, so that state might gain up to some tenths of an eV by relaxing."], "on_the_method": {"known_error": "This sort of defect wasn't checked systematically, but donors' levels deeper than 0.1 eV were 0.3 eV from measured ones on average, and anion vacancies' 0.5 eV."}}, "run_times": {"this_property": ["Our DFT code, r²SCAN single point (30 atoms, 30 k-points): 16 s on 4 vCPUs (Intel Xeon Platinum 8488C).", "Our DFT code, HSE06 single point with band energies (30 atoms, 30 k-points, bands at 2 k-points): 4.3 min on 16 vCPUs (AMD EPYC).", "Our DFT code, r²SCAN single point with band energies (30 atoms, 60 k-points, bands at 4 k-points): 10 s on 16 vCPUs (AMD EPYC).", "Our DFT code, r²SCAN DFPT Γ-point phonons, permittivity and Born charges with their ground state (30 atoms, 36 k-points, further k-points of its own for the field's response): 6 s on one H100 GPU.", "pydefect, finite-size charge corrections, 7 runs: 2 to 3 s each on 4 vCPUs, summing to 16 s.", "Its runs, timed or not, include those on the perfect crystal, and the semilocal search for the defect's structures."]}}